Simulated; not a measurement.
{"material": "amorphous Ti₀.₈Ca₀.₂O₁.₈ on Si", "family": "amorphous insulators on silicon, germanium and other cubic channels", "design": {"channel": "Si", "host": "Ti", "guest": "Ca", "share": 0.2, "nitrogen": 0}, "what": "band alignment of amorphous Ti₀.₈Ca₀.₂O₁.₈ and Si(001), as the mean of 10 stacks", "method": "A stack is periodic, with two abrupt interfaces on Si(001), and has no native oxide, interlayer or hydrogen. No fixed charge is added. The insulator has just enough extra anions to take the electrons of the faces' cut bonds. The insulator was melted and quenched between the faces by the learned potential PET-MAD, with every mass set to 25 u, under restraints that keep the channel whole, its back bonds free of anions, the anions apart and the film unpolarised. Then r²SCAN relaxed it for up to about eight steps at one k-point, with the channel's inner planes held, and lined up the two sides by the potentials at their atoms. The insulator's edges are medians over 6 cells of the glass alone, which PET-MAD quenched and r²SCAN relaxed. They are from PBE0 with 1/ε∞ of exact exchange, in one snapshot of PET-MAD's zero-point and 300 K vibrations. The channel's edges are HSE06's at r²SCAN's lattice, with the valence edge raised as spin–orbit coupling raises r²SCAN's. The code is our DFT code, but for the channel's lattice and spin–orbit shift and the glass's ε∞, which are VASP's. VASP is version 6.6.1, in our patched build r9 for the channel, and our patched build r10 for the permittivity. Stacks and cells of the glass are tested by their structures, with limits of our own, and those that fail are left out of the means. A stack fails if no chain of bonds leads through its insulator, if it holds a molecule of N₂, or if it partly crystallised. A cell of the glass fails for either of the last two reasons, and also counts as partly crystallised if neighbouring cations' bond-order vectors q₆ overlap by over 0.5 on average. One with a bond between two anions is also run in r²SCAN on 2×2×2 k-points, and fails unless it has a gap of at least 0.5 eV there. Any that fail several tests are counted under only one. The method's own check against measurements was made without these tests. In 6 of the 6 cells of the glass that count, the conduction edge passes over a different number of empty levels in the snapshot than at rest, so its shift with the vibrations is partly a change of level. PET-MAD gives forces in two ways, as the gradient of its energy and by a quicker direct prediction, which needn't agree with it. The glass alone was quenched with the gradient. The stacks, and the glasses in the method's own check against measurements, were quenched with the direct forces. On average, the middles of the stacks' films are 96% as dense as the glass. The optical permittivity is from r²SCAN in VASP.", "check_against_measurements": {"summary": "This method failed its check, against internal photoemission from one group on 12 channels and photoemission from seven groups on silicon. Between channels, a change in the insulator's conduction edge over the channel's valence edge was 0.68 eV off (root mean square), where 0.5 was allowed and predicting no change gives 0.70. A change of insulator was 0.69 eV off for electrons, against 0.64, and 0.87 for holes, against 0.92. Without silica, both were about twice as far off as predicting no change. Against internal photoemission, the conduction edges of insulators other than silica lay 0.5 eV too low on silicon, on average, and 0.5 eV too high on germanium. Barriers for holes were 0.7 eV too high on average, and Al₂O₃'s and HfO₂'s on silicon 0.9 to 2.3 eV too high. Nine of the alloy channels weren't compared, SiGe among them. The channel's gap, which the barrier for electrons subtracts, is unchecked, as are the density, the permittivity and the bonds.", "properties": {}}, "caveats": ["The potential feels no long-range field, and it sets where the ions near the interface end up, and so the interface's dipole. Melting eight pairs again in r²SCAN moved their mean barriers by up to 0.7 eV, and the standard errors leave that out.", "A stack has a gap if r²SCAN gives it over 0.3 eV at its one k-point. The others are averaged in, and the mean is unsound if they are the majority.", "By our own rule, a cell is partly crystallised if its cations' strongest Bragg peak is over half a perfect crystal's. Glassy ones have 0.15 to 0.4 of it, and some lie between.", "The hybrid's gaps of these glasses can miss those of real films by about 2 eV either way. Silica's is 9.9 eV against a measured 8.9 (Afanas'ev and Stesmans, 2000)."], "against_photoemission": "This very pair wasn't compared. In the check's TiO₂ on Si, the barrier for holes is 1.13 eV above one group's measured value. This design may miss by another amount.", "percent_of_stacks_with_a_gap": 70.0, "channel_gap_ev": 1.117, "values": {"electron_barrier_ev": 0.286, "hole_barrier_ev": 3.417, "insulator_gap_ev": 4.821, "density_g_cm3": 3.295, "optical_permittivity": 4.265}, "standard_errors_of_sampling": {"electron_barrier_ev": 0.095, "hole_barrier_ev": 0.104, "insulator_gap_ev": 0.054, "density_g_cm3": 0.021, "optical_permittivity": 0.048}, "standard_deviation_between_stacks_ev": 0.288, "with_the_glass_edges_from": {"r2scan": {"electron_barrier_ev": -0.418, "hole_barrier_ev": 2.678}, "hse06": {"electron_barrier_ev": 0.091, "hole_barrier_ev": 3.331}, "dielectric_dependent_pbe0_at_rest": {"electron_barrier_ev": 0.409, "hole_barrier_ev": 3.632}}, "tests_of_the_structures": {"stacks": {"calculated": 10, "passed": 10}, "cells_of_the_glass": {"calculated": 6, "passed": 6}}, "definitions": "The barrier for holes is the channel's valence edge less the insulator's, and that for electrons is the insulator's conduction edge less the channel's. By our own rule, the glass's valence edge passes over one filled level for every 20 anions, which in oxides usually puts it 0.2 to 0.7 eV under the highest, and with nitrogen can put it further. Its conduction edge passes over up to as many empty levels that are spread over fewer than ten atoms.", "run_times": ["r²SCAN and HSE06 on the channel's crystal in our DFT code (8 atoms): 26 s on 16 vCPUs (Intel Xeon).", "melt and quench of the insulator on the channel with PET-MAD, 10 runs (216 atoms): 428 to 1,258 s each on 16 vCPUs (AMD EPYC, Intel Xeon).", "r²SCAN relaxation of the stack in our DFT code, 10 runs (216 atoms): 122 to 504 s each on 16 vCPUs (AMD EPYC, Intel Xeon).", "melt, quench and vibrations of the glass with PET-MAD, on its energy's gradient, 6 runs (112 atoms): 3,859 to 4,606 s each on 4 vCPUs (AMD EPYC).", "r²SCAN relaxation of the glass in our DFT code, 6 runs (112 atoms): 233 to 570 s each on 16 vCPUs (AMD EPYC, Intel Xeon).", "levels of the glass in our DFT code, once with HSE06 and twice with dielectric-dependent PBE0, 6 runs (112 atoms): 355 to 627 s each on 16 vCPUs (AMD EPYC, Intel Xeon)."]}